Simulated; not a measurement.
{"formula": "Ba2SrSnSe4", "space_group": "P2/m", "property": "Bader charges", "method": {"name": "r²SCAN+rVV10, with Bader's analysis of the density", "program": "our DFT code", "known_error": "In our tests on over 100 crystals, our DFT code's and VASP's mean charges of an element differed by 0.01 e in the median, and by about 0.3 e at most, in perchlorates, where our DFT code's match a calculation with all the electrons."}, "notes": ["Sites are numbered by element in the order of the structure's list, and are given only where an element's atoms differ by 0.05 e or more.", "A Bader charge is not an oxidation state: in a salt it's usually smaller, and in an alloy it also counts how the atoms share the space.", "Our own script averages the atoms' charges, and gives any maximum of the density on a bond between two like atoms of a non-metal or metalloid to those atoms.", "The values leave out spin–orbit coupling.", "The remaining notes are on the crystal's structure and ground state.", "The gap in r²SCAN+rVV10 is typically 20 to 30% too narrow, by our tests."], "structure": {"cell": {"a": 7.795, "b": 4.507, "c": 7.82, "beta": 109.43}, "sites": [["Ba", "1a", 0, 0, 0], ["Ba", "1f", 0, 0.5, 0.5], ["Sr", "1e", 0.5, 0.5, 0], ["Sn", "1g", 0.5, 0, 0.5], ["Se", "2m", 0.266, 0, 0.7531], ["Se", "2n", 0.2672, 0.5, 0.2577]], "relaxed_in": "r²SCAN+rVV10", "starting_structure": "a calculated one from the Alexandria database"}, "values": {"mean_charges_e": {"Ba": 1.42, "Sr": 1.51, "Sn": 0.95, "Se": -1.32}, "charges_of_unlike_sites_e": {"Se1": -1.37, "Se2": -1.27}, "mean_basin_volumes_Å3": {"Ba": 27.8, "Sr": 19.8, "Sn": 25.9, "Se": 39.5}}, "ground_state": {"method": "r²SCAN+rVV10", "program": "our DFT code", "energy_above_hull_meV_per_atom": 61, "magnetic_order": "none"}, "run_times": {"this_property": ["Our DFT code, r²SCAN+rVV10 single point with Bader charges (8 atoms, 128 k-points): 24 s on 4 vCPUs (AMD EPYC)."]}}